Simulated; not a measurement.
{"formula": "BiCrUO6", "space_group": "P-31c", "property": "relaxed structure and formation energy", "method": {"name": "r²SCAN+U (U = 1 eV on Cr and 1 eV on uranium)", "program": "dft", "known_error": "On oxides and halides of Ce and uranium in our tests, it missed measured formation enthalpies by 0.04 eV per atom on average."}, "notes": ["A learned potential took the relaxation's first steps, and DFT finished it. No distortion of lower symmetry was looked for, except any that an order of spins or orbitals brings, so the crystal may be unstable against one.", "The values with spin–orbit coupling rest on a further run, with no atom moved and the spins started along c. All the others leave it out. Without spin–orbit coupling, the formation energy of a compound of Pb or Bi is probably too low.", "The hull is built from a list of measured and predicted phases of these elements, in the same method. Most of those were relaxed by a learned potential and then loosely by DFT, which in a few left the potential's cell as it was.", "The energies of the metals with a U, and of O₂, F₂ and Cl₂, each have a shift that is fitted to measured formation enthalpies.", "Our list of phases has no other structure of this formula, so none was compared.", "Uranium has no stable isotope, so this crystal is radioactive.", "The formation energy isn't corrected for spin–orbit coupling.", "In our tests on oxides, the gap in r²SCAN with a U missed measured ones by 0.5 eV on average, and was about as often too wide as too narrow.", "With spin–orbit coupling a gap in r²SCAN+U is usually too narrow, so it needn't be nearer the real one than the gap without.", "r²SCAN+U can choose the wrong magnetic order, or give one to a crystal that really has none."], "structure": {"cell": {"a": 5.375, "c": 9.925}, "sites": [["Bi", "2b", 0, 0, 0], ["Cr", "2c", "1/3", "2/3", 0.25], ["U", "2d", "2/3", "1/3", 0.25], ["O", "12i", 0.0126, 0.3655, 0.1404]], "relaxed_in": "r²SCAN+U (U = 1 eV on Cr and 1 eV on uranium)", "before_relaxation": {"source": "a calculated one from the Alexandria database", "space_group": "P-31c", "cell": {"a": 5.435, "c": 10.004}, "sites": [["Bi", "2b", 0, 0, 0], ["Cr", "2c", "1/3", "2/3", 0.25], ["U", "2d", "2/3", "1/3", 0.25], ["O", "12i", 0.0086, 0.3626, 0.1403]]}}, "values": {"formation_energy_eV_per_atom": -2.445, "energy_above_hull_meV_per_atom": 40, "band_gap_eV": 1.76, "gap_is_direct": false, "least_direct_gap_eV": 1.79, "density_g_per_cm3": 7.96, "volume_Å3_per_atom": 13.79, "magnetic_order": "antiferromagnetic", "kind_of_order_is_decided_in_this_method": true, "net_moment_μB_per_formula_unit": 0.0, "band_gap_with_spin_orbit_eV": 1.56, "dimensions_of_bonding": 3, "is_polar": false, "nearest_neighbours_Å": {"Cr–O": 2.0, "U–O": 2.09, "Bi–O": 2.38}, "neighbours": {"Bi": "6 O at 2.38 Å [BiO₆ octahedron]", "Cr": "6 O at 2.00 Å [CrO₆ octahedron, angles 83 to 93°]", "U": "6 O at 2.09 Å [UO₆ octahedron, angles 79 to 95°]", "O": "1 Cr at 2.00 Å, 1 U at 2.09 Å and 1 Bi at 2.38 Å"}, "shortest_distances_of_other_pairs_Å": {"Cr–U": 3.1, "Bi–Cr": 3.97, "Bi–U": 3.97}, "lowest_mixture_of_other_formulas": [{"formula": "Bi2UO6", "space_group": "Pca2_1", "share_of_atoms": 0.5, "formation_energy_eV_per_atom": -2.235, "structure_is_by_analogy": true}, {"formula": "Cr2UO6", "space_group": "P-31m", "share_of_atoms": 0.5, "formation_energy_eV_per_atom": -2.734, "structure_is_from": "the Materials Project"}], "energy_above_that_mixture_meV_per_atom": 40}, "notes_on_the_results": {"notes": ["Through its 6 O, Bi shares corners with 6 Cr and 6 U. Through its 6 O, Cr shares edges with 3 U, and corners with 6 Bi. Through its 6 O, U shares edges with 3 Cr, and corners with 6 Bi.", "The formation energy is relative to rhombohedral Bi, Cr's fitted energy, uranium's fitted energy and O₂'s fitted energy.", "Occupations of the d and f shells' natural orbitals, out of 1 for each spin, with U = 1 eV on Cr and 1 eV on uranium: Cr, majority 0.97 × 2, 0.96, 0.31 × 2 and minority 0.24 × 2, 0.10 × 2, 0.09; U, majority 0.30 × 3, 0.14, 0.13 × 2, 0.01 and minority 0.30, 0.26 × 2, 0.13, 0.12 × 2, 0.02.", "The band gap is indirect, from a point near k = (0.29, 0, 0) to A. The least direct gap lies at a point near k = (0.17, 0, 0). Here k is in the reciprocal axes of the conventional cell."]}, "run_times": {"relaxation_and_ground_state": ["The learned potential PET-OMat, first guess at the structure, which DFT may not use (18 atoms): 8 s on 4 vCPUs (Intel Xeon).", "r²SCAN+U single point, 6 runs: from 18 s to 73 s (both of those: 18 atoms, 32 k-points, light settings) on 4 vCPUs (Intel Xeon), summing to 3.9 min.", "r²SCAN+U single point, 5 runs (spin-polarised): from 10 s (36 atoms, 16 k-points, light settings) to 31 s (18 atoms, 196 k-points) on 16 vCPUs, summing to 93 s.", "r²SCAN+U relaxation (18 atoms, 48 k-points, spin-polarised, 5 steps): 24 s on 16 vCPUs (AMD EPYC).", "r²SCAN+U single point with band energies, 2 runs (18 atoms, 196 k-points, spin-polarised): 18 s (bands at 33 k-points) and 24 s (bands at 52 k-points) on 16 vCPUs (AMD EPYC).", "r²SCAN+U single point with band energies (18 atoms, 32 k-points, bands at 10 k-points, spin-polarised): 61 s on 4 vCPUs (Intel Xeon).", "r²SCAN+U+SOC single point with band energies, 2 runs (18 atoms, 32 k-points): 30 s (bands at 10 k-points) and 14 min (with a search for the band edges over many further k-points) on 16 vCPUs.", "Together these used 4.9 vCPU-hours."]}}